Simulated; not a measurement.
{"property": "formation energy and charge levels of a defect in a 2D semiconductor or insulator", "host": "monolayer MoS₂ (2H)", "formula": "MoS2", "defect": "Cr on a site of S", "symbol": "Cr_S", "series": ["Atoms on a site of S, in monolayer MoS₂, with what is put in changing", "Monolayers with Cr on the site of an anion, with the host changing"], "method": "Plane-wave PAW DFT in our DFT code, on a free-standing monolayer that repeats only in its plane, with no symmetry and no vibrations. r²SCAN+rVV10 made 99 rough relaxations in a cell of 48 sites at one k-point, from different sites, remade bonds, random moves and net spins, and from the lowest neutral shapes among 120 relaxations in the learned potential PET-MAD and in another. r²SCAN+rVV10 relaxed the lowest few at each charge in the main cell of 108 sites at Γ, and HSE06, which has no dispersion here, relaxed the lowest few of those, and each charge's shape at the next. r²SCAN+rVV10 also tried HSE06's lowest. rev-vdW-DF2 relaxed only r²SCAN+rVV10's lowest, or failing that HSE06's. Each of these three functionals has its own lattice, which is held. Forces were brought under 0.025 eV/Å. The charges from −2 to +2 were tried. The screened hybrid is a single point on HSE06's structure. It is r²SCAN with a share of exact exchange that follows the sheet's calculated screening, from 6% at short range to 100% at long range. Spin–orbit coupling is only in the values that name it, which are single points with any moment along the normal. Each listed charge's lowest state in the main cell was tested by our DFT code's search for lower electronic states. A charged cell is corrected to a lone defect by our own form of the dielectric-slab correction (after Komsa and others, Phys. Rev. X 4, 031044), with r²SCAN+rVV10's static polarisabilities and the far atoms' potentials.", "lab_check_and_known_error": "This kind missed its lab check for levels, sites and ionisation energies, and passed it for the type of doping. The levels were measured by tunnelling in Mo and W dichalcogenides on substrates, while these sheets are free, and are themselves uncertain by 0.1 to 0.35 eV. With spin–orbit shifts added, HSE06's one-electron levels missed 21 measured depths by 0.30 eV on average (14% of the gap, against a mark of 10%), mostly by being shallower, and ordered 87% of clearly different pairs rightly. Its charge transition levels missed 12 by 0.29 eV (15%), the screened hybrid's by 0.27 (14%), and both ordered only 55% rightly. HSE06 had the measured type of doping in 24 of 26 cases, and the site, shape or spin in 10 of 14, some of them measured on thicker crystals, and two hosts' ionisation energies missed by 3% on average. Before doubtful measurements were set aside those were 25 of 29, 10 of 15 and, for three hosts, 6%. No formation energy was checked against a measurement. In r²SCAN+rVV10, and mostly in Mo and W dichalcogenides, a cell about twice as large moved formation energies and levels by 0.02 eV on average (under 1% of the mean energy or gap), though a shallow carrier's can move by 0.2. In that functional VASP repeated 49 formation energies to 0.02 eV on average (0.7% of their mean size), and 99 levels to under 0.01 eV (0.3% of the gap). In 59 cases from across this kind, a search with three times the starts found an HSE06 state that was over 0.1 eV lower (4% of a typical gap) at 10 of 195 charges, by up to 0.85 eV, though at none in a Mo or W dichalcogenide.", "definitions": "A defect counts as named while its guests stay near their sites and no other atom leaves its own by most of a bond. Other defects of the same atoms, such as swaps, weren't searched in full. Charge transition levels are thermodynamic, between the lowest shapes and spins found at each charge, and include the weakly screened energy of charging a sheet in vacuum. Of the band gaps, only the screened hybrid's and G₀W₀'s have that energy too, so a level just beyond another method's edge (a negative depth) can be inside a free sheet's gap. The screened hybrid's depths can be a few tenths of an eV too large, as its gap is mostly wider than G₀W₀'s and lacks spin–orbit coupling. A substrate or a dielectric would narrow the gap, and make donors and acceptors shallower. A carrier spreads over the cell if its mean weight on the outer half of the atoms is over 60% of that on all. A charge that is only such a carrier isn't counted, and a method that doesn't hold a charge has no value for its levels. A defect that is positive at mid-gap acts as a donor, and one that is negative as an acceptor, while a neutral one may still be a deep trap. There two charges are given where a level lies within 0.1 eV, and a neutral defect's spread carrier counts as given up. The screening length is 2π times the in-plane polarisability. One-electron levels are Kohn–Sham eigenvalues above that method's valence band, aligned by the far atoms with no charge correction. They're among the ten bands on either side of the last filled one, less those that spread over the cell. Without spin or spin–orbit coupling each holds two electrons. HSE06's solid reservoirs have r²SCAN+rVV10's cells, which are scaled to its own minimum unless they hold layers, chains or molecules. In a limit that is rich in one of the host's elements, the monolayer sets the other's, and no further compound is considered. A method in which the monolayer is unstable against its elements has no such limits. Heights count from the bent sheet, and nearest atoms are in Å from the defect's middle, with z along the normal. Moments are Hirshfeld's. A small v is a vacancy.", "notes": ["The functionals differ over magnetic metals, and HSE06 suits them least, so formation energies from metallic Cr are less sure, though the levels don't rest on that. In HSE06, r²SCAN+rVV10 and rev-vdW-DF2 that metal has 3.2, 2.4 and 0.7 μB, and a cohesion of 2.8, 3.7 and 4.3 eV an atom.", "Cr_S(0) has opposed moments in HSE06, which favours them, so it may be a broken-symmetry stand-in for the true spin state. Its largest moment is 4.3 μB there, and 4.1 in r²SCAN+rVV10.", "Cr_S(-1) has opposed moments in HSE06, which favours them, so it may be a broken-symmetry stand-in for the true spin state. Its largest moment is 4.2 μB there, and 3.9 in r²SCAN+rVV10.", "At the charge +2, HSE06 didn't hold a further hole at the defect.", "At the charge -2, HSE06 didn't hold a further electron at the defect."], "host_values": {"lattice_constants_Å": {"HSE06": [3.15], "r²SCAN+rVV10": [3.172], "rev-vdW-DF2": [3.17]}, "bonds_in_HSE06_Å": {"Mo–S": [2.39]}, "band_gap_eV": {"HSE06": 2.22, "screened hybrid": 2.75, "r²SCAN+rVV10": 1.77, "rev-vdW-DF2": 1.73, "r²SCAN+rVV10 with spin–orbit coupling": 1.73, "G₀W₀ from r²SCAN, on HSE06's structure": 2.49}, "valence_band_from_the_vacuum_eV": {"HSE06": -6.38, "screened hybrid": -6.66, "r²SCAN+rVV10": -6.16, "rev-vdW-DF2": -6.16, "r²SCAN+rVV10 with spin–orbit coupling": -6.12}, "static_screening_length_in_r²SCAN+rVV10_Å": 42.2, "formation_energy_eV_per_formula_unit": {"HSE06": -2.92, "r²SCAN+rVV10": -2.78, "rev-vdW-DF2": -2.68}}, "formation_energy_when_neutral_eV": {"from bcc Cr and α-S": {"HSE06": 3.21, "r²SCAN+rVV10": 3.78, "rev-vdW-DF2": 4.25}, "on the two limits": "They are lower bounds, since a guest's own compounds with the host's elements may form first, which can raise them by several eV.", "Mo-rich, with Cr from bcc Cr": {"HSE06": 1.75, "r²SCAN+rVV10": 2.39, "rev-vdW-DF2": 2.91}, "S-rich, with Cr from bcc Cr": {"HSE06": 3.21, "r²SCAN+rVV10": 3.78, "rev-vdW-DF2": 4.25}}, "charge_with_the_Fermi_level_at_mid_gap": {"HSE06": "0", "screened hybrid": "0", "r²SCAN+rVV10": "0", "rev-vdW-DF2": "0"}, "charges_stable_within_the_gap": {"HSE06": [1, 0, -1], "screened hybrid": [1, 0, -1]}, "charge_transition_levels": [{"transition": "(+1/0)", "from_the_vacuum_eV": {"HSE06": -5.8, "screened hybrid": -5.83, "r²SCAN+rVV10": -5.88, "rev-vdW-DF2": -5.95, "r²SCAN+rVV10 with spin–orbit coupling": -5.87}, "above_the_valence_band_eV": {"HSE06": 0.57, "screened hybrid": 0.83, "r²SCAN+rVV10": 0.28, "rev-vdW-DF2": 0.21, "r²SCAN+rVV10 with spin–orbit coupling": 0.25}, "below_the_conduction_band_eV": {"HSE06": 1.65, "screened hybrid": 1.93, "r²SCAN+rVV10": 1.48, "rev-vdW-DF2": 1.52, "r²SCAN+rVV10 with spin–orbit coupling": 1.48}}, {"transition": "(0/-1)", "from_the_vacuum_eV": {"HSE06": -4.84, "screened hybrid": -4.83, "r²SCAN+rVV10": -4.86, "rev-vdW-DF2": -4.92, "r²SCAN+rVV10 with spin–orbit coupling": -4.86}, "above_the_valence_band_eV": {"HSE06": 1.54, "screened hybrid": 1.83, "r²SCAN+rVV10": 1.3, "rev-vdW-DF2": 1.24, "r²SCAN+rVV10 with spin–orbit coupling": 1.27}, "below_the_conduction_band_eV": {"HSE06": 0.69, "screened hybrid": 0.92, "r²SCAN+rVV10": 0.47, "rev-vdW-DF2": 0.49, "r²SCAN+rVV10 with spin–orbit coupling": 0.46}}], "agreement_of_the_methods": "HSE06, r²SCAN+rVV10 and rev-vdW-DF2 agree on the sign of the formation energy from the elements, and span 1.04 eV, or 24% of the largest. HSE06, screened hybrid, r²SCAN+rVV10 and rev-vdW-DF2 agree on its charge at mid-gap. From the vacuum, the 4 functionals' (+1/0) levels span 0.15 eV, or 7% of HSE06's gap. From the vacuum, the 4 functionals' (0/-1) levels span 0.09 eV, or 4% of HSE06's gap.", "states": [{"charge": 1, "method": "HSE06", "net_spin_μB": 5, "structure": "One Cr lies 0.68 Å outwards from a site of S, with 3 Mo at 2.88 and 2.91 (×2) Å.", "largest_moments_μB": ["Cr 4.43", "Mo 0.09", "Mo 0.09", "Mo 0.09"], "Bader_charges_e": ["Cr +0.75"], "one_electron_levels_in_the_gap_eV": {"HSE06": ["1.67 (×2): up, empty, 58% on Mo, 25% on S, 16% on Cr", "1.33 (×2): down, empty, 65% on Mo, 28% on S, 7% on Cr"], "r²SCAN+rVV10 with spin–orbit coupling": ["0.74: empty", "0.78: empty", "1.17 (×2): empty"]}, "charge_correction_eV": 0.86, "nearest_atoms": ["Cr 0.00 0.00 2.17", "Mo -1.58 0.88 -0.11", "Mo -0.04 -1.78 -0.12", "Mo 1.50 0.89 -0.12", "S 1.50 -2.65 1.49", "S 3.02 -0.01 1.49", "S 1.48 2.65 1.49", "S -1.56 2.65 1.49", "S -3.10 -0.01 1.49", "S -1.58 -2.65 1.49", "S -0.04 0.00 -1.67"]}, {"charge": 0, "method": "HSE06", "net_spin_μB": 4, "structure": "One Cr lies 0.55 Å outwards and 0.27 Å sideways from a site of S, with 3 Mo at 2.77 (×2) and 2.92 Å and 2 S at 2.86 and 2.88 Å.", "largest_moments_μB": ["Cr 4.29", "Mo -0.37", "Mo -0.35", "Mo 0.20", "Mo 0.09"], "Bader_charges_e": ["Cr +0.73"], "one_electron_levels_in_the_gap_eV": {"HSE06": ["2.01: up, empty, 63% on Mo, 23% on S, 14% on Cr", "2.16: up, empty, 60% on Mo, 27% on S, 13% on Cr", "0.54: down, filled, 64% on Mo, 28% on S, 8% on Cr", "1.62: down, empty, 66% on Mo, 26% on S, 8% on Cr"], "r²SCAN+rVV10 with spin–orbit coupling": ["0.08: filled", "0.16: filled", "0.50: filled", "1.07: empty", "1.51: empty", "1.65: empty"]}, "nearest_atoms": ["Cr 0.00 0.00 2.02", "Mo 0.02 -2.02 -0.10", "Mo 1.61 0.61 -0.16", "Mo -1.59 0.61 -0.17", "S -1.52 2.36 1.47", "S 1.54 2.36 1.47", "S -1.53 -2.90 1.49", "S 1.56 -2.90 1.49", "S -3.07 -0.27 1.47", "S 3.10 -0.28 1.47", "S 0.01 -0.26 -1.68"], "next_states_found": [{"higher_by_eV": {"HSE06": 0.44}, "net_spin_μB": 6, "structure": "One Cr lies 0.69 Å outwards and 0.15 Å sideways from a site of S, with 3 Mo at 2.85 (×2) and 3.07 Å."}]}, {"charge": -1, "method": "HSE06", "net_spin_μB": 3, "structure": "One Cr lies 0.42 Å outwards from a site of S, with 3 Mo at 2.74 Å.", "largest_moments_μB": ["Cr 4.16", "Mo -0.47", "Mo -0.47", "Mo -0.47", "Mo 0.09", "Mo 0.09", "Mo 0.09"], "Bader_charges_e": ["Cr +0.69"], "one_electron_levels_in_the_gap_eV": {"HSE06": ["0.17 (×2): up, filled, 68% on Mo, 24% on S, 8% on Cr", "0.25: up, filled, 41% on Mo, 31% on Cr, 29% on S", "0.73 (×2): down, filled, 65% on Mo, 27% on S, 8% on Cr"], "r²SCAN+rVV10 with spin–orbit coupling": ["0.02: filled", "0.10: filled", "0.20: filled", "0.37: filled", "0.43: filled", "0.49: filled", "0.75 (×2): filled"]}, "charge_correction_eV": 0.69, "nearest_atoms": ["Cr 0.00 0.00 1.88", "Mo -1.58 0.91 -0.16", "Mo 0.00 -1.83 -0.16", "Mo 1.58 0.91 -0.16", "S 1.53 2.65 1.47", "S -3.06 0.00 1.47", "S -1.53 2.65 1.47", "S 1.53 -2.65 1.47", "S 3.06 0.00 1.47", "S -1.54 -2.65 1.47", "S 0.00 0.00 -1.68"], "next_states_found": [{"higher_by_eV": {"HSE06": 0.59}, "net_spin_μB": 5, "structure": "One Cr lies 0.55 Å outwards and 0.30 Å sideways from a site of S, with 3 Mo at 2.76 (×2) and 3.04 Å and 2 S at 2.86 Å."}]}], "lowest_neutral_shapes_of_the_search": [{"method": "r²SCAN+rVV10, roughly, in the small cell", "above_the_lowest_eV": 0.0, "net_spin_μB": 4, "structure": "One Cr lies 0.47 Å outwards and 0.34 Å sideways from a site of S, with 3 Mo at 2.71 (×2) and 2.93 Å and 2 S at 2.80 and 2.83 Å."}, {"method": "r²SCAN+rVV10, roughly, in the small cell", "above_the_lowest_eV": 0.49, "net_spin_μB": 2, "structure": "One Cr lies 0.31 Å outwards and 0.21 Å sideways from a site of S, with 3 Mo at 2.56, 2.72 and 2.74 Å and 2 S at 2.88 and 2.91 Å."}, {"method": "r²SCAN+rVV10, roughly, in the small cell", "above_the_lowest_eV": 0.54, "net_spin_μB": 6, "structure": "One Cr lies 0.67 Å outwards and 0.45 Å sideways from a site of S, with 2 S at 2.77 and 2.79 Å and 3 Mo at 2.79, 2.81 and 3.25 Å."}, {"method": "r²SCAN+rVV10, roughly, in the small cell", "above_the_lowest_eV": 2.11, "net_spin_μB": 0, "structure": "One Cr lies 0.20 Å outwards and 0.46 Å sideways from a site of S, with 3 Mo at 2.46, 2.49 and 2.81 Å and 2 S at 2.60 and 2.65 Å."}], "run_times": ["r²SCAN+rVV10 single point in our DFT code (48 atoms): 16 s on 4 vCPUs (AMD EPYC).", "r²SCAN+rVV10 rough relaxations of the search, up to eight in turn, in our DFT code, 25 runs (48 atoms): 63 to 1,983 s each on 4 vCPUs (AMD EPYC, Intel Xeon).", "relaxations with a learned potential, and not DFT (48 atoms): 11 s on one shared H100.", "relaxations with the learned potential PET-MAD, and not DFT (48 atoms): 140 s on 16 vCPUs (AMD EPYC).", "r²SCAN+rVV10 single point in our DFT code, 5 runs (108 atoms): 25 to 231 s each on 16 vCPUs (AMD EPYC, Intel Xeon).", "r²SCAN+rVV10 relaxation in our DFT code, 11 runs (108 atoms): 94 to 209 s each on 16 vCPUs (AMD EPYC, Intel Xeon).", "HSE06 single point in our DFT code (108 atoms): 13 s on one H200.", "HSE06 relaxation in our DFT code, 11 runs (108 atoms): 13 to 23 s each on one H200.", "HSE06 search for a lower electronic state in our DFT code, 3 runs (108 atoms): 28 to 32 s each on one H200.", "r²SCAN+rVV10 search for a lower electronic state in our DFT code, 3 runs (108 atoms): 132 to 193 s each on 16 vCPUs (AMD EPYC).", "screened hybrid single point in our DFT code (108 atoms): 22 s on one H200.", "screened hybrid single point with a search for a lower electronic state in our DFT code (108 atoms): 63 s on one H100.", "rev-vdW-DF2 single point in our DFT code (108 atoms): 21 s on 16 vCPUs (AMD EPYC).", "rev-vdW-DF2 relaxation with a search for a lower electronic state in our DFT code, 3 runs (108 atoms): 209 to 235 s each on 16 vCPUs (Intel Xeon).", "r²SCAN+rVV10 spin–orbit single point in our DFT code (108 atoms): 10 s on one H200.", "r²SCAN+rVV10 spin–orbit single point with a search for a lower electronic state in our DFT code, 2 runs (108 atoms): 23 to 26 s each on one H200.", "screened hybrid single point with a search for a lower electronic state in our DFT code, 2 runs (108 atoms): 61 to 70 s each on one H200.", "r²SCAN+rVV10 spin–orbit single point with a search for a lower electronic state in our DFT code (108 atoms): 26 s on one H100."]}